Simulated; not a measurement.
{"formula": "K2LiAlP2", "space_group": "Ibam", "property": "point defect", "of": {"defect": "interstitial H"}, "method": {"name": "r²SCAN supercell at one k-point, searched from several starting structures in PBEsol, corrected for its size, and set against HSE06's band edges", "program": "VASP 6.6.1, with our DFT code for the band edges and the permittivity, and pydefect 0.10.1 for the correction", "known_error": "Hydrogen's levels were 0.07 eV from measured ones on average in eight semiconductors; formation energies were 0.5 eV off for Schottky and Frenkel pairs, nearly all in halides, and a like calculation of neutral oxygen vacancies was 0.8 eV off."}, "notes": ["Charges from +1 to −1 were calculated, in a supercell of 60 atoms whose images lie 12.1 Å apart. There, at one mean-value k-point, away from Γ, VASP relaxed ten defect structures with PBEsol, and then, with r²SCAN, the best at each charge that the defect held. A relaxation stops, often at its first step in the second functional, once it is predicted to gain under 4 meV more in the first or 8 meV in the second, and that gain is counted. One that runs out of steps may have up to 50 meV left. The size correction (after Kumagai and Oba) uses a static permittivity of 8.3 to 11.1 by axis.", "H₂ is taken as no richer than at 1000 K and 1 bar, and all else is at 0 K.", "Only its likeliest places were calculated, so a lower one may have been missed. Only the nearest neighbours are listed, so longer bonds may be left out. HSE06 often makes so wide a gap too narrow, by a few tenths of an eV or, in the widest, by over 2 eV, so levels may lie further from one edge or both than is given, and one just inside the true gap may be missed. The edges' error also passes into the formation energies of charged states, and of those with a shallow or localised carrier.", "The remaining notes are on the crystal's structure and ground state.", "The gap in r²SCAN is typically 20 to 30% too narrow, by our tests."], "values": {"host_band_gap_eV": 2.64, "stable_charges": [1, -1], "transition_levels": [{"charges": "+1/-1", "above_valence_band_eV": 1.43, "below_conduction_band_eV": 1.21}], "formation_energy_with_fermi_level_at_valence_band_top_eV": {"+1": 0.29, "-1": 3.16}, "formation_energy_with_fermi_level_in_mid_gap_eV": 1.61, "growth_for_these_energies": {"favours_the_defect": "most", "chemical_potentials_from_elements_at_0_K_eV": {"H": -0.71}, "in_equilibrium_with": ["H₂ gas at 1000 K and 1 bar"]}}, "structure": {"cell": {"a": 6.145, "b": 14.741, "c": 6.092}, "sites": [["K", "8j", 0.2265, 0.1741, 0], ["Li", "4a", 0, 0, 0.25], ["Al", "4b", 0.5, 0, 0.25], ["P", "8j", 0.2207, 0.4114, 0]], "relaxed_in": "r²SCAN", "starting_structure": "a calculated one from the Materials Project"}, "ground_state": {"method": "r²SCAN", "program": "our DFT code", "energy_above_hull_meV_per_atom": 0, "magnetic_order": "none"}, "notes_on_the_results": {"notes": ["Aligned by the mean electrostatic potential, HSE06's valence-band top lies 0.31 eV below r²SCAN's, and its conduction-band bottom 0.05 eV above r²SCAN's, whose gap is 2.28 eV with the supercell's settings. Unless it is said below, a deep level stays put while those edges move, so its depth changes by that edge's shift.", "The level (+1/−1) takes more than one electron at once (negative U), and there the charge 0 lies 0.41 eV higher with its electron self-trapped (and its self-interaction taken out).", "At a charge of +1, it has 1 P at 1.46 Å. At a charge of −1, it has 4 K at 2.32 to 2.39 Å.", "The following capture's numbers are only for information, and aren't settled, since one of its two states is never stable. At a charge of 0 the defect can capture a hole from the valence-band top, which frees 1.84 eV. The atoms then move, by 3.1 amu^½ Å in mass-weighted distance, and give 1.17 eV to phonons, so the emission peaks at 0.67 eV. Of that relaxation, 0.14 eV is the correction for the cell's size, mostly for the ions' polarisation beyond it. The motion and its forces are only those within the cell. By the forces that set off that motion, the phonons' mean energy is 100 meV, and so the Huang–Rhys factor is 12. That makes the band 0.81 eV wide at half its height in the cold, and 0.82 eV at 300 K. The two states' parabolas cross 0.10 eV up, which is the classical barrier to capture without light. Any error in HSE06's gap passes into these energies. This capture is at the level (+1/0), 1.84 eV above the valence-band top and 0.80 eV below the conduction-band bottom. That isn't among the levels above, since the state at a charge of 0 misses being stable by 0.41 eV where it comes nearest. In that state the electron traps itself. 33% of its orbital is on one P, with 18% on one H, 12% on one K and 8% on another P, up to 4.8 Å away. The first P's bond to H, of 1.46 Å, lengthens by 0.39 Å, its 2 bonds to Al, of 2.51 Å, shorten by 0.09 Å, its bond to Li, of 2.93 Å, lengthens by 0.18 Å, and its 5 bonds to K, of 3.27 to 3.50 Å, change by between −0.16 and +0.11 Å. The P moves 0.25 Å relative to those neighbours.", "With the Fermi level at the valence-band top, the formation energy is 2.13 eV at a charge of 0. By these runs that charge is never stable."]}, "run_times": {"this_property": ["Our DFT code, r²SCAN single point (12 atoms, 32 k-points): 4 s on 4 vCPUs (AMD EPYC).", "Our DFT code, HSE06 single point with band energies (12 atoms, 32 k-points, bands at 8 k-points): 2.7 min on 16 vCPUs (Intel Xeon).", "Our DFT code, r²SCAN single point with band energies (12 atoms, 64 k-points, bands at 4 k-points): 10 s on 4 vCPUs (Intel Xeon).", "Our DFT code, r²SCAN DFPT Γ-point phonons, permittivity and Born charges with their ground state (12 atoms, 64 k-points, further k-points of its own for the field's response): 33 s on 4 vCPUs (AMD EPYC).", "pydefect, finite-size charge corrections, 15 runs: 1 to 4 s each on 4 vCPUs (AMD EPYC), summing to 38 s.", "Its runs, timed or not, include those on the perfect crystal, and any on an element, but not those behind its hull of competing phases."]}}